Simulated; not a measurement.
{"formula": "BaCaHfSnO6", "space_group": "F-43m", "property": "refractive index and optical absorption", "method": {"name": "r²SCAN by independent particles, moved to HSE06's gap, without excitons, local fields, phonons or spin–orbit coupling", "program": "dft", "known_error": "In our tests on 54 crystals with direct gaps over 1.2 eV, it missed the refractive index measured below the gap by 3% on average, while Abbe numbers were about a quarter too high, and absorption near the edge was often only half the measured."}, "notes": ["The remaining notes are on the crystal's structure and ground state.", "The gap in r²SCAN is typically 20 to 30% too narrow, by our tests."], "structure": {"cell": {"a": 8.205}, "sites": [["Ba", "4a", 0, 0, 0], ["Ca", "4b", 0.5, 0.5, 0.5], ["Hf", "4c", 0.25, 0.25, 0.25], ["Sn", "4d", 0.75, 0.75, 0.75], ["O", "24g", -0.0009, 0.25, 0.25]], "relaxed_in": "r²SCAN", "starting_structure": "a calculated one from the Alexandria database"}, "values": {"refractive_index_at_long_wavelengths": 1.96, "electronic_permittivity": 3.83, "refractive_index_at_589_nm": 1.99, "abbe_number": 42, "onset_of_direct_absorption_at_1_per_μm_eV": 6.08, "onset_above_band_gap_eV": 0.53, "onset_of_direct_absorption_at_10_per_μm_eV": 6.42, "direct_absorption_at_589_nm_per_μm": 0, "efficiency_of_an_ideal_solar_cell_0.5_μm_thick_by_direct_absorption_percent": 0.0}, "ground_state": {"method": "r²SCAN", "program": "dft", "energy_above_hull_meV_per_atom": 90, "magnetic_order": "none"}, "notes_on_the_results": {"notes": ["Every transition is moved up by 0.86 eV, which makes the least direct gap 5.55 eV, as in HSE06. That is also its band gap.", "The transition across r²SCAN's least direct gap, at Γ, is forbidden or nearly so: its Kane energy 2|p|²/m is under 0.01 eV. The first transition at that point whose mean Kane energy is 1 eV or more lies 0.53 eV higher.", "Direct absorption that is under 1 per μm, but can still matter in a thick piece, begins at the least direct gap of 5.55 eV.", "Up to 13 eV, the mean ε₂, smoothed by 0.1 eV, has peaks of 8.1 at 7.4 eV, 4.4 at 10.3 eV and 4.3 at 11.9 eV.", "The onsets share the error of HSE06's gap. In our tests on crystals other than halides to which it gave 4 to 6 eV, HSE06 missed 14 measured band gaps by 0.4 eV on average, nearly always too narrow, and 28 edges of absorption by as much, either way."]}, "run_times": {"this_property": ["HSE06 single point (10 atoms, 4×4×4 k-mesh): 9 s on 16 vCPUs (AMD EPYC).", "r²SCAN single point with independent-particle optics (10 atoms, 5×5×5 k-mesh, 94 bands, k·p interpolation between the k-points): 29 s on 4 vCPUs (AMD EPYC).", "r²SCAN single point with independent-particle optics (10 atoms, 5×5×5 k-mesh, 1 k-point for the optics, 35 empty bands): 9 s on 4 vCPUs (AMD EPYC).", "Together these used 4.9 vCPU-minutes."]}}